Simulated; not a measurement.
{"formula": "V6O11", "space_group": "Cmcm", "property": "relaxed structure and formation energy", "method": {"name": "r²SCAN+U (U = 1 eV on V)", "program": "dft", "known_error": "On oxides and halides with a U in our tests, it missed measured formation enthalpies by 0.03 eV per atom and volumes by 1% on average. Its competing phases and elements may have used any of our builds. Put on one zero, their energies agreed within 0.13 meV per atom in nine of ten, but about one magnetic run in fifty ended in another state."}, "notes": ["A learned potential took the relaxation's first steps, and DFT finished it. No distortion of lower symmetry was looked for, except any that an order of spins or orbitals brings, so the crystal may be unstable against one.", "The hull is built from a list of measured and predicted phases of these elements, in the same method. Most of those were relaxed by a learned potential and then loosely by DFT, which in a few left the potential's cell as it was.", "The energies of the metals with a U, and of O₂, F₂ and Cl₂, each have a shift that is fitted to measured formation enthalpies.", "A label such as V1 counts that element's sites, in the structure's order.", "The formation energy is relative to V's fitted energy and O₂'s fitted energy.", "The relaxed crystal is itself among the listed phases, one from the Materials Project.", "r²SCAN+U can choose the wrong magnetic order, or give one to a crystal that really has none."], "caution": "Some of these results are doubtful; see the notes after them.", "values": {"formation_energy_eV_per_atom": -2.439, "energy_above_hull_meV_per_atom": 54, "band_gap_eV": 0.0, "states_at_fermi_level_per_eV_per_atom": 0.03, "unenhanced_sommerfeld_coefficient_mJ_per_K2_per_mol_of_atoms": 0.07, "density_g_per_cm3": 4.29, "volume_Å3_per_atom": 10.97, "magnetic_order": "ferromagnetic", "kind_of_order_is_decided_in_this_method": true, "net_moment_μB_per_formula_unit": 8.0, "dimensions_of_bonding": 3, "is_polar": false, "nearest_neighbours_Å": {"V–O": 1.7}, "neighbours": {"V1 and V3": "6 O at 1.90 to 2.01 Å [VO₆ octahedron, angles 85 to 95°]", "V2": "5 O (1 at 1.70, 2 at 1.83 and 2 at 2.15 Å) [VO₅ trigonal bipyramid]", "V4": "6 O (2 at 1.94, 3 at 1.98 and 1 at 2.09 Å) [VO₆ octahedron, angles 81 to 98°]", "O1": "3 V (1 at 1.70 and 2 at 2.09 Å)", "O2": "4 V (3 at 2.01 and 1 at 2.15 Å)", "O3, O4 and O5": "3 V at 1.83 to 1.98 Å"}, "shortest_distances_of_other_pairs_Å": {"V–V": 2.66}, "lowest_mixture_of_other_formulas": [{"formula": "V5O9", "space_group": "P1", "share_of_atoms": 0.824, "formation_energy_eV_per_atom": -2.499, "structure_is_from": "the Materials Project"}, {"formula": "VO2", "space_group": "P2_1/c", "share_of_atoms": 0.176, "formation_energy_eV_per_atom": -2.465, "structure_is_from": "our own calculations"}], "energy_above_that_mixture_meV_per_atom": 54}, "measured": ["Measured on V6O11 (P-1): formation enthalpy -4096.8 kJ/mol (298 K).", "Measured on V6O11 (P-1): formation enthalpy -4099 kJ/mol (powder, 298.15 K, combustion calorimetry).", "Measured on V6O11 (P-1): formation enthalpy -4096.8 kJ/mol, or -2.4977 eV/atom (298 K).", "Measured on V6O11 (P-1): volume 10.00 Å³/atom (diffraction)."], "structure": {"cell": {"a": 5.66, "b": 10.011, "c": 13.162}, "sites": [["V", "4a", 0, 0, 0], ["V", "4c", 0, 0.1694, 0.25], ["V", "8d", 0.25, 0.25, 0], ["V", "8f", 0, 0.5009, 0.1488], ["O", "4c", 0, 0.3396, 0.25], ["O", "8f", 0, 0.1647, 0.0867], ["O", "8f", 0, 0.3264, 0.5762], ["O", "8g", 0.2278, 0.5712, 0.25], ["O", "16h", 0.246, 0.0847, 0.5748]], "relaxed_in": "r²SCAN+U (U = 1 eV on V)", "before_relaxation": {"source": "a calculated one from the Alexandria database", "space_group": "Cmcm", "cell": {"a": 5.777, "b": 10.214, "c": 13.414}, "sites": [["V", "4a", 0, 0, 0], ["V", "4c", 0, 0.1683, 0.25], ["V", "8d", 0.25, 0.25, 0], ["V", "8f", 0, 0.4998, 0.1488], ["O", "4c", 0, 0.3391, 0.25], ["O", "8f", 0, 0.1653, 0.0863], ["O", "8f", 0, 0.3244, 0.5745], ["O", "8g", 0.2284, 0.5703, 0.25], ["O", "16h", 0.2435, 0.0856, 0.5734]]}}, "notes_on_the_results": {"notes": ["The states at the Fermi level are averaged over about 0.1 eV. Its bands overlap so little that this average may be what gives it most of them, so they and the Sommerfeld coefficient are only rough.", "Through their 6 O, V1 and V3 each share edges with 4 V, and corners with 6 V (V–O–V 124 to 129°). Through its 5 O, V2 shares corners with 12 V (V–O–V 124 to 140°). Through its 6 O, V4 shares a face with 1 V, and corners with 9 V (V–O–V 127 to 140°).", "Another structure of this formula, one from the Materials Project in space group P-1, lies 52 meV per atom below the crystal. That structure has a formation energy of −2.491 eV per atom and 10.1 Å³ per atom, and is listed with 34 atoms in its primitive cell. On its own mesh of k-points, that structure's gap is zero in r²SCAN+U (a full calculation may find another magnetic order, and a gap that differs by about 1 eV).", "Occupations of the d shells' natural orbitals, out of 1 for each spin, with U = 1 eV on V: V1, majority 0.96, 0.38, 0.37, 0.25, 0.23 and minority 0.30, 0.28, 0.17, 0.14, 0.10; V2, majority 0.96, 0.37, 0.35, 0.28, 0.22 and minority 0.27, 0.26, 0.21, 0.15, 0.09; V3, majority 0.94, 0.41, 0.37, 0.29, 0.27 and minority 0.29, 0.27, 0.16, 0.13, 0.09; V4, majority 0.91, 0.82, 0.32, 0.25, 0.19 and minority 0.24, 0.21, 0.11, 0.09, 0.08.", "The electrons with a U may settle in several states, and this is the lowest that a search found in this cell.", "Any gap is under 0.05 eV, as the valence and conduction bands touch or nearly do. They are at most 0.01 eV apart.", "The crystal comes out as a metal with its U, which suits insulators: a U favours moments, and an order of charges or orbitals that would open a gap can be missed."]}, "run_times": {"relaxation_and_ground_state": ["The learned potential PET-OMat, first guess at the structure, which DFT may not use (34 atoms): 11 s on 4 vCPUs (Intel Xeon).", "r²SCAN+U single point, 32 runs: from 9 s (34 atoms, 80 k-points, light settings) to 98 s (68 atoms, 54 k-points, spin-polarised, light settings) on 16 vCPUs (AMD EPYC), summing to 23 min.", "r²SCAN+U single point, 8 runs (34 atoms, 16 k-points, spin-polarised, light settings): 23 to 55 s each on 4 vCPUs (AMD EPYC), summing to 4.9 min.", "r²SCAN+U search for the lowest filling of the orbitals, 2 runs (34 atoms, 12 k-points, spin-polarised, light settings): 42 s to 3.1 min each on 4 vCPUs (AMD EPYC).", "r²SCAN+U relaxation, 7 runs (34 atoms, spin-polarised): from 52 s (120 k-points, 2 steps) to 2.2 min (147 k-points, 6 steps) on 16 vCPUs (AMD EPYC), summing to 11 min.", "r²SCAN+U single point with band energies, 3 runs (34 atoms, 240 k-points, spin-polarised): from 42 s (bands at 4 k-points) to 94 s (bands at 134 k-points) on 16 vCPUs (AMD EPYC), summing to 3.0 min.", "Together these used 10 vCPU-hours."]}}